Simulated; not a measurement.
{"material": "amorphous SiO₂/largely crystalline HfO₂ with an oxide layer of 50% Ge and 50% Nb", "family": "dipole layers between amorphous silica and largely crystalline hafnia", "design": {"dopant": "Nb", "codopant": "Ge", "share": 50}, "added_cations_1e14_per_cm2": {"Ge": 3.63, "Nb": 3.63}, "method": "Learned potentials made this structure. NEP89 quenched the two films, and PET-MAD relaxed them, and then, with every mass set to 25 u, melted the middle of the stack at 5000 K, held it at 3200 K for 4.5 ps, cooled it to 1400 K in 9 ps and then to 100 K, and relaxed it. r²SCAN at 500 eV (PAW, Γ point, dipole correction) then relaxed it for up to 12 steps, towards 0.12 eV/Å. Atoms tagged 0 stayed where the potentials put them, and those tagged 2 moved as one body. The undoped stacks' and crystalline oxides' values were calculated beforehand in the DFT code, with the same PAW files. A threshold shift is the vacuum step of a blank, which is the same stack with a layer of HfO₂, less this stack's.", "check_against_measurements": "This method missed its check: for six elements, differences between mean shifts were 0.32 V off, where 0.25 was allowed and predicting no change gives 0.44. That supports a large change's direction, and not its size. The other quantities are unchecked. No measured shift was compared for Ge. No measured shift was compared for Nb.", "limits": "There is no silicon channel, gate metal or fixed charge, and the layer was put at the interface by hand. The potentials have no explicit long-range electrostatics. PET-MAD's energies favour large dipoles more than r²SCAN's do, so it probably exaggerates differences between layers. The slab's free faces can set its gap. The melt's height is fixed by an assumed volume for each oxide, which the added thickness mostly repeats.", "note": "This is one small glass. Its step scatters from glass to glass by 0.6 to 1.2 V, depending on the layer, so only the mean of many is a prediction. A state's shares are as the DFT code divides it among the atoms, and another division would give other shares.", "zero_of_the_shifts": "The blank only adds HfO₂ to HfO₂, which should shift nothing, yet its vacuum step lies 0.26 ± 0.05 V from that of the stack with no layer, for an unknown cause. So the zero of these shifts is unsure by about that much, and those from the blank were mostly more negative than the measured ones. This layer's mean shift is negative from the blank and positive from the stack with no layer, so the calculation doesn't show which way it moves a threshold.", "threshold_shift_of_all_cells_V": {"mean": -0.135, "standard_error": 0.064, "cells": 125, "mean_from_the_stack_with_no_layer": 0.124}, "r2SCAN": {"vacuum_step_hafnia_less_silica_eV": -1.559, "slab_gap_eV": 3.611, "highest_filled_state_shares": {"O": 0.95, "Si": 0.0, "Hf": 0.04, "Ge": 0.0, "Nb": 0.0}, "lowest_empty_state_shares": {"O": 0.35, "Si": 0.0, "Hf": 0.08, "Ge": 0.0, "Nb": 0.56}, "threshold_shift_V": 0.329, "largest_force_left_eV_per_angstrom": 0.045, "dopants": {"Ge": {"effective_coordination_number": 4.18, "oxygen_bond_angstrom": 1.764, "share_of_its_oxygens_on_Si": 0.12, "share_of_its_oxygens_on_Hf": 0.56}, "Nb": {"effective_coordination_number": 5.11, "oxygen_bond_angstrom": 1.951, "share_of_its_oxygens_on_Si": 0.0, "share_of_its_oxygens_on_Hf": 0.7}}, "Si_O_Si_bridges": 46, "oxygens_on_one_Si": 4, "O_O_bonds": 0}, "structure_from_the_learned_potentials": {"cell_angstrom": [10.5, 10.5, 30.0], "elements": "O Si O O Si Si O O O O O Si O Si O Si O O Si O O O O Si Si O Si O Si O Si O O O Si Si O O Si O O O Si O Si O Si Si Si O O O Si Si O O O Si O O O O O O O Si O O O O O O O O O Hf Hf O O O O O O O O Hf O O O O O O O Hf O O O O O O Hf Hf O O O O Hf O Hf Hf O O O Hf Hf O O O O Hf O O O Hf O Hf O O O Hf Hf Hf O Hf O Hf O Hf Hf Hf Hf O O Hf O O O O O Ge Ge O Nb O Ge Nb O Nb O O O O Nb O O O Ge O O O", "tags": "10000011001001100010110110111100101010111001000100110000111000100000101021221112222212211222121221111221111112211112122111212222222222111122111111111111111111111111111111", "positions_angstrom": [[8.393, 9.453, 9.888], [5.124, 1.172, 6.488], [5.323, 3.706, 8.826], [8.865, 1.651, 6.191], [7.66, 2.62, 6.71], [10.136, 1.412, 7.161], [6.182, 1.776, 10.547], [4.043, 0.415, 10.478], [8.237, 4.099, 6.458], [4.528, 6.225, 8.832], [0.13, 8.474, 12.501], [8.641, 9.618, 8.318], [7.549, 8.554, 5.466], [4.029, 2.174, 13.33], [2.944, 2.578, 12.226], [0.167, 6.698, 8.852], [8.772, 8.165, 7.616], [3.753, 8.69, 9.293], [2.942, 10.034, 9.711], [9.89, 0.076, 8.04], [9.793, 4.237, 10.434], [5.03, 3.439, 13.477], [0.75, 8.021, 8.056], [9.687, 7.367, 11.819], [1.155, 9.738, 12.349], [2.434, 0.303, 8.352], [7.268, 8.709, 10.794], [8.129, 7.822, 11.829], [2.294, 3.565, 11.14], [3.345, 4.325, 10.218], [5.025, 7.752, 8.877], [9.002, 6.321, 5.648], [3.42, 1.642, 14.724], [10.246, 2.674, 8.19], [9.625, 1.657, 12.349], [6.013, 2.256, 9.023], [0.332, 0.618, 12.609], [3.163, 4.462, 7.429], [10.261, 2.789, 9.819], [1.419, 4.693, 11.914], [6.346, 9.802, 11.513], [3.552, 1.296, 6.108], [1.809, 5.321, 7.127], [2.23, 9.621, 13.552], [9.44, 5.14, 6.676], [1.423, 5.681, 8.68], [2.34, 0.419, 6.742], [10.307, 4.535, 11.974], [8.935, 7.883, 6.008], [7.305, 10.165, 7.594], [1.777, 9.733, 10.82], [9.975, 3.191, 12.823], [4.047, 4.688, 8.821], [1.264, 8.144, 6.507], [5.156, 1.198, 8.126], [0.493, 4.634, 6.406], [6.265, 7.809, 9.912], [5.396, 0.581, 11.326], [9.406, 1.708, 10.715], [9.471, 5.82, 8.153], [0.996, 1.225, 6.336], [10.416, 8.448, 5.603], [9.704, 5.912, 12.574], [2.024, 6.709, 6.26], [6.22, 2.295, 5.998], [6.49, 9.203, 6.545], [7.465, 2.416, 8.314], [5.609, 8.139, 7.401], [10.254, 7.129, 10.322], [2.268, 9.375, 6.22], [1.33, 2.627, 10.23], [5.518, 10.246, 5.811], [4.425, 5.142, 24.484], [3.039, 5.092, 20.923], [6.91, 10.391, 22.716], [8.385, 3.392, 24.103], [9.536, 6.959, 20.322], [5.654, 5.155, 20.855], [0.306, 6.576, 18.631], [1.66, 3.388, 22.717], [4.428, 8.64, 24.48], [6.907, 3.393, 22.72], [9.632, 3.4, 22.516], [4.428, 1.641, 24.481], [8.518, 7.709, 18.685], [5.795, 5.142, 23.01], [4.385, 10.394, 22.523], [9.114, 2.44, 15.835], [6.82, 8.748, 17.262], [1.66, 6.888, 22.719], [1.985, 1.636, 24.531], [9.68, 1.644, 24.469], [1.089, 2.019, 16.709], [0.546, 5.139, 23.002], [5.282, 8.602, 20.769], [7.239, 8.643, 24.531], [1.984, 5.136, 24.532], [0.249, 1.544, 20.868], [2.808, 9.83, 17.027], [5.643, 1.776, 20.893], [9.133, 9.082, 17.196], [0.55, 8.638, 23.0], [4.381, 6.894, 22.525], [3.762, 4.7, 18.641], [0.046, 9.944, 18.585], [5.704, 10.454, 19.081], [9.616, 10.385, 20.386], [0.572, 8.363, 16.76], [1.706, 5.19, 19.355], [0.55, 1.638, 22.999], [7.24, 1.641, 24.53], [6.503, 1.801, 15.392], [2.762, 7.111, 19.111], [1.812, 8.919, 18.434], [4.331, 3.474, 20.337], [1.985, 8.64, 24.531], [3.252, 1.893, 19.994], [6.909, 6.891, 22.721], [1.662, 10.389, 22.714], [3.561, 5.396, 16.729], [8.008, 8.722, 20.796], [8.781, 2.638, 18.518], [9.678, 5.144, 24.476], [9.624, 3.221, 20.379], [9.68, 8.64, 24.471], [8.386, 6.89, 24.104], [4.38, 3.397, 22.525], [9.633, 6.893, 22.515], [7.238, 5.141, 24.534], [3.13, 3.388, 24.11], [8.386, 10.39, 24.101], [5.797, 1.641, 23.009], [9.636, 10.392, 22.515], [3.132, 10.388, 24.107], [0.169, 8.583, 20.843], [7.046, 1.613, 19.264], [0.565, 3.509, 19.033], [4.284, 6.728, 20.405], [3.132, 6.888, 24.11], [5.798, 8.642, 23.009], [4.18, 0.198, 20.444], [8.333, 5.114, 20.097], [0.249, 5.23, 20.881], [3.225, 10.224, 15.154], [8.258, 1.583, 20.767], [9.823, 4.9, 16.148], [8.136, 10.331, 18.781], [2.055, 6.437, 15.53], [2.655, 9.624, 20.034], [6.793, 5.144, 19.254], [8.159, 1.261, 15.01], [4.948, 0.941, 12.816], [7.91, 5.761, 15.843], [9.169, 7.24, 15.928], [5.988, 3.422, 14.926], [0.522, 6.444, 16.525], [8.342, 1.225, 13.251], [10.342, 3.107, 17.132], [7.429, 4.386, 14.636], [4.96, 9.334, 15.1], [7.31, 5.286, 17.488], [1.602, 4.841, 17.269], [6.814, 8.733, 19.339], [4.898, 4.198, 16.026], [6.02, 6.821, 19.173], [6.119, 3.481, 19.042], [5.67, 8.116, 16.093], [8.615, 10.246, 15.702], [6.62, 6.962, 15.159], [4.451, 7.128, 16.846]]}, "structure_after_r2SCAN": {"cell_angstrom": [10.5, 10.5, 30.0], "elements": "O Si O O Si Si O O O O O Si O Si O Si O O Si O O O O Si Si O Si O Si O Si O O O Si Si O O Si O O O Si O Si O Si Si Si O O O Si Si O O O Si O O O O O O O Si O O O O O O O O O Hf Hf O O O O O O O O Hf O O O O O O O Hf O O O O O O Hf Hf O O O O Hf O Hf Hf O O O Hf Hf O O O O Hf O O O Hf O Hf O O O Hf Hf Hf O Hf O Hf O Hf Hf Hf Hf O O Hf O O O O O Ge Ge O Nb O Ge Nb O Nb O O O O Nb O O O Ge O O O", "tags": "10000011001001100010110110111100101010111001000100110000111000100000101021221112222212211222121221111221111112211112122111212222222222111122111111111111111111111111111111", "positions_angstrom": [[8.38, 9.475, 9.889], [5.124, 1.172, 6.488], [5.323, 3.706, 8.826], [8.865, 1.651, 6.191], [7.66, 2.62, 6.71], [10.136, 1.412, 7.161], [6.184, 1.779, 10.543], [4.038, 0.412, 10.497], [8.237, 4.099, 6.458], [4.528, 6.225, 8.832], [0.166, 8.502, 12.498], [8.641, 9.618, 8.318], [7.549, 8.554, 5.466], [4.102, 2.323, 13.283], [2.956, 2.661, 12.225], [0.167, 6.698, 8.852], [8.772, 8.165, 7.616], [3.753, 8.69, 9.293], [2.944, 10.037, 9.709], [9.89, 0.076, 8.04], [9.808, 4.303, 10.411], [5.139, 3.569, 13.31], [0.75, 8.021, 8.056], [9.702, 7.417, 11.811], [1.143, 9.805, 12.322], [2.434, 0.303, 8.352], [7.258, 8.734, 10.8], [8.142, 7.866, 11.835], [2.29, 3.626, 11.138], [3.352, 4.359, 10.219], [5.025, 7.752, 8.877], [9.002, 6.321, 5.648], [3.521, 1.875, 14.715], [10.246, 2.674, 8.19], [9.598, 1.734, 12.287], [6.013, 2.256, 9.023], [0.244, 0.639, 12.558], [3.163, 4.462, 7.429], [10.263, 2.845, 9.803], [1.431, 4.778, 11.893], [6.335, 9.817, 11.537], [3.552, 1.296, 6.108], [1.809, 5.321, 7.127], [2.241, 9.801, 13.504], [9.44, 5.14, 6.676], [1.423, 5.681, 8.68], [2.34, 0.419, 6.742], [10.322, 4.601, 11.949], [8.935, 7.883, 6.008], [7.305, 10.165, 7.594], [1.755, 9.764, 10.794], [10.029, 3.241, 12.777], [4.047, 4.688, 8.821], [1.264, 8.144, 6.507], [5.156, 1.198, 8.126], [0.493, 4.634, 6.406], [6.26, 7.828, 9.919], [5.393, 0.6, 11.335], [9.373, 1.78, 10.666], [9.471, 5.82, 8.153], [0.996, 1.225, 6.336], [10.416, 8.448, 5.603], [9.717, 5.967, 12.576], [2.024, 6.709, 6.26], [6.22, 2.295, 5.998], [6.49, 9.203, 6.545], [7.465, 2.416, 8.314], [5.609, 8.139, 7.401], [10.249, 7.154, 10.313], [2.268, 9.375, 6.22], [1.323, 2.679, 10.242], [5.518, 10.246, 5.811], [4.503, 5.56, 24.295], [3.139, 5.492, 20.73], [6.988, 10.809, 22.527], [8.462, 3.81, 23.914], [9.633, 7.361, 20.147], [5.745, 5.558, 20.668], [0.431, 7.029, 18.449], [1.738, 3.806, 22.528], [4.505, 9.058, 24.291], [6.985, 3.811, 22.532], [9.71, 3.818, 22.327], [4.506, 2.059, 24.292], [8.601, 8.086, 18.538], [5.873, 5.56, 22.822], [4.463, 10.812, 22.334], [9.242, 2.753, 15.653], [6.904, 9.098, 17.103], [1.738, 7.306, 22.53], [2.063, 2.054, 24.342], [9.758, 2.062, 24.28], [1.21, 2.408, 16.582], [0.624, 5.557, 22.813], [5.372, 9.011, 20.584], [7.317, 9.061, 24.343], [2.062, 5.554, 24.343], [0.322, 1.955, 20.673], [2.941, 10.1, 16.945], [5.722, 2.183, 20.701], [9.225, 9.404, 17.043], [0.627, 9.056, 22.811], [4.459, 7.312, 22.336], [3.843, 5.054, 18.443], [0.113, 10.312, 18.407], [5.778, 10.853, 18.887], [9.69, 10.798, 20.196], [0.68, 8.742, 16.556], [1.797, 5.59, 19.175], [0.628, 2.056, 22.81], [7.318, 2.059, 24.342], [6.588, 2.143, 15.388], [2.873, 7.481, 18.936], [1.862, 9.25, 18.328], [4.422, 3.865, 20.143], [2.063, 9.058, 24.342], [3.333, 2.299, 19.791], [6.987, 7.309, 22.532], [1.74, 10.807, 22.525], [3.651, 5.73, 16.537], [8.087, 9.153, 20.626], [8.872, 3.026, 18.329], [9.756, 5.562, 24.288], [9.695, 3.629, 20.185], [9.758, 9.058, 24.283], [8.464, 7.308, 23.915], [4.458, 3.815, 22.337], [9.71, 7.311, 22.326], [7.316, 5.559, 24.345], [3.208, 3.806, 23.921], [8.464, 10.808, 23.912], [5.875, 2.059, 22.82], [9.713, 10.81, 22.326], [3.21, 10.806, 23.918], [0.265, 8.989, 20.652], [7.129, 2.007, 19.058], [0.637, 3.92, 18.852], [4.382, 7.134, 20.231], [3.21, 7.306, 23.921], [5.876, 9.06, 22.82], [4.258, 0.609, 20.246], [8.419, 5.526, 19.915], [0.34, 5.647, 20.692], [3.293, 10.446, 15.059], [8.326, 1.997, 20.572], [9.938, 5.257, 15.94], [8.21, 10.719, 18.6], [2.164, 6.811, 15.327], [2.749, 9.999, 19.879], [6.879, 5.553, 19.067], [8.208, 1.576, 14.926], [4.954, 1.029, 12.811], [8.032, 6.063, 15.649], [9.266, 7.584, 15.766], [6.066, 3.71, 14.769], [0.631, 6.834, 16.319], [8.274, 1.42, 13.173], [10.442, 3.482, 16.954], [7.502, 4.672, 14.464], [5.045, 9.604, 14.934], [7.41, 5.67, 17.302], [1.676, 5.244, 17.097], [6.89, 9.141, 19.169], [4.958, 4.53, 15.805], [6.106, 7.224, 18.995], [6.22, 3.885, 18.855], [5.797, 8.42, 15.927], [8.678, 10.567, 15.587], [6.753, 7.284, 14.986], [4.588, 7.42, 16.669]]}, "run_times": ["melt and quench of 2 cells with the learned potential PET-MAD, 64 runs (170 atoms): 2,487 to 5,472 s each on 4 vCPUs (AMD EPYC, Intel Xeon).", "r²SCAN relaxation, 128 runs (170 atoms): 121 to 1,749 s each on 16 vCPUs (AMD EPYC, Intel Xeon).", "HSE06 single point, 4 runs (170 atoms): 461 to 986 s each on 16 vCPUs (AMD EPYC, Intel Xeon)."]}